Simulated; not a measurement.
{"material": "ScAg on Si(111)", "family": "metallic compounds on silicon and germanium", "design": {"semiconductor": "Si", "face": "(111)", "contact": "ScAg"}, "name": "ScAg on Si(111)", "semiconductor": "Si", "semiconductor_face": "(111)", "contact": "ScAg", "contact_structure": "relaxed from COD 1509537", "contact_space_group": "Pm-3m", "spin": "none, so any magnetic order is left out", "terminating_element": null, "segregated_element": null, "method": "Periodic cells of alternating semiconductor and contact, each with two interfaces and its own orientation of the contact, which takes the strain. The learned potential PET-MAD chose each cell's endings and arrangement. Our DFT code then relaxed all but the semiconductor's middle in r²SCAN (PAW, 480 eV). A barrier joins r²SCAN's Fermi level to the bulk's HSE06 band edges through the electrostatic potential in that middle, with spin–orbit coupling in the valence edge. It and the interface energy are means of the cell's two interfaces. The interface energy is against the bulk semiconductor and the strained contact, whose strain energy is the learned potential's, at the chemical potentials given, which are in the middle of any range that is left free, and against the pure element for any added atoms. That with no reservoir has each cell at the potentials that favour it least, of those that the two crystals allow. A relaxation has settled once its forces are under 0.12 eV/Å and the next step promises under 0.03 eV, or once they are under 0.35 eV/Å and two steps have gained under 0.03 eV.", "check_against_measurements": {"summary": "This method failed its comparison with measurements on such contacts. Against published barriers of 12 compound contacts on Si and Ge, half of them sputtered nitrides and most with one reading, it was 0.30 eV off (root mean square). The difference between two contacts was 0.36 eV off, which is worse than the 0.26 eV of predicting none, and had the right sign in only 7 of 18 pairs that differ by 0.2 eV or more. Three of the nitrides, including the worst miss, had an amorphous layer at the interface, which the calculation lacks, but it fails without them too. SiGe and interface energies are unchecked. So these values are this method's, and aren't known to be a real contact's.", "properties": {}}, "notes": ["every interface is clean and at 0 K; the search lets the outer 3 to 4 Å of each crystal mix, which for a reactive metal can take up most or all of the contact, as that may be only 11 Å thick", "the search is short and can miss the lowest arrangement, and the barriers have no image lowering or band bending", "the k-mesh is shifted to leave out the zone's centre, so states at a band's very edge aren't sampled; a negative barrier means that the Fermi level lies in the band, and its size is rough", "VASP supplied the band edges' small steps from the k-mesh to the true extrema, and the spin–orbit shift"], "caution": "Some of these results are doubtful; see the notes after them.", "electron_barrier_eV": 0.2, "hole_barrier_eV": 0.91, "hse06_band_gap_eV": 1.12, "interface_energy_J_per_m2": -0.2, "interface_energy_with_no_reservoir_J_per_m2": 0.02, "values_are": "means over the cells", "cells_without_a_result": 0, "barrier_standard_error_eV": 0.07, "barrier_standard_error_is": "from the 0.14 eV by which such a contact's cells usually scatter", "chemical_potentials_against_the_elements_eV": {"Si": 0.0, "Sc": -0.29, "Ag": -0.29}, "cells": [{"contact_face": "(210)", "contact_strains_percent": [0.7, -2.5], "area_angstrom2": 51.3, "formula": "Ag16Sc21Si54", "electron_barrier_eV": 0.19, "hole_barrier_eV": 0.93, "interface_energy_J_per_m2": -0.26, "depth_of_the_deepest_atom_whose_bonding_differs_from_the_bulks_angstrom": 3.9, "k_mesh": [4, 4, 1], "largest_force_eV_per_angstrom": 0.096, "relaxation_settled": true, "thickest_mixed_layer_angstrom": 2.4, "contact_atoms": 37, "contact_atoms_over_3.6_angstrom_from_the_semiconductors": 15, "structure_from_the_learned_potential": {"lattice_angstrom": [[0.0, 6.662, 0.0], [-7.693, 0.0, 0.0], [-2.19, -2.952, 35.421]], "species": ["Sc", "Sc", "Ag", "Ag", "Sc", "Sc", "Si", "Ag", "Sc", "Si", "Si", "Ag", "Sc", "Sc", "Si", "Si", "Si", "Si", "Si", "Si", "Si", "Si", "Si", "Si", "Si", "Si", "Si", "Si", "Si", "Si", "Si", "Si", "Si", "Si", "Si", "Si", "Si", "Si", "Si", "Si", "Si", "Si", "Si", "Si", "Si", "Si", "Si", "Si", "Si", "Si", "Si", "Si", "Si", "Si", "Si", "Si", "Si", "Si", "Si", "Si", "Si", "Si", "Sc", "Sc", "Sc", "Si", "Sc", "Si", "Si", "Sc", "Ag", "Sc", "Ag", "Ag", "Ag", "Sc", "Sc", "Ag", "Ag", "Sc", "Sc", "Ag", "Ag", "Sc", "Sc", "Ag", "Ag", "Sc", "Sc", "Ag", "Ag"], "cartesian_positions_angstrom": [[-0.348, 5.645, -14.781], [-0.328, 2.316, -14.421], [-2.446, 0.495, -13.413], [-2.556, 3.942, -13.274], [-4.966, 5.522, -12.77], [-4.856, 2.197, -12.655], [-7.198, 0.455, -12.593], [-7.559, 4.394, -12.442], [-1.091, 2.242, -11.019], [-3.41, 0.329, -10.886], [-6.153, 3.449, -10.622], [-1.045, 6.005, -10.593], [-3.63, 4.268, -10.23], [-5.974, 0.708, -10.162], [-3.793, 6.686, -8.397], [-1.83, 3.31, -8.397], [-5.774, 3.356, -8.284], [-0.112, -0.002, -8.28], [-3.77, 4.43, -7.48], [-7.7, 4.455, -7.444], [-1.953, 1.16, -7.437], [-5.781, 1.083, -7.46], [-5.77, 1.11, -5.104], [0.0, 4.442, -5.104], [-1.923, 1.11, -5.104], [-3.846, 4.442, -5.104], [-3.846, 2.221, -4.318], [-5.77, 5.552, -4.318], [0.0, 2.221, -4.318], [-1.923, 5.552, -4.318], [-3.846, 2.221, -1.963], [-5.77, 5.552, -1.963], [0.0, 2.221, -1.963], [-1.923, 5.552, -1.963], [-1.923, 3.331, -1.178], [-3.846, 6.662, -1.178], [-5.77, 3.331, -1.178], [0.0, 6.662, -1.178], [-1.923, 3.331, 1.178], [-3.846, 6.662, 1.178], [-5.77, 3.331, 1.178], [0.0, 6.662, 1.178], [0.0, 4.442, 1.963], [-1.923, 1.11, 1.963], [-3.846, 4.442, 1.963], [-5.77, 1.11, 1.963], [0.0, 4.442, 4.318], [-1.923, 1.11, 4.318], [-3.846, 4.442, 4.318], [-5.77, 1.11, 4.318], [-5.77, 5.552, 5.104], [0.0, 2.221, 5.104], [-1.923, 5.552, 5.104], [-3.846, 2.221, 5.104], [-7.63, 2.116, 7.422], [-5.882, 5.467, 7.42], [-1.96, 5.488, 7.493], [-3.786, 2.107, 7.527], [-5.774, 3.279, 8.222], [-4.006, 6.485, 8.305], [-1.736, 3.255, 8.37], [-0.012, 6.645, 8.374], [-3.798, 3.91, 9.947], [-2.185, 0.634, 9.995], [-7.127, 2.486, 10.474], [-1.311, 4.601, 10.705], [-6.276, 5.87, 10.65], [-4.594, 1.405, 11.343], [-5.208, 3.682, 12.158], [-2.938, 5.819, 12.705], [-0.378, 0.651, 12.605], [-2.522, 2.614, 12.794], [-0.075, 4.4, 12.841], [-4.825, 0.949, 14.008], [-4.79, 4.366, 14.457], [-7.071, 2.56, 14.796], [-7.112, 6.011, 15.075], [-1.792, 4.306, 15.222], [-1.815, 0.977, 15.164], [-3.914, 2.613, 16.403], [-3.909, 6.084, 16.343], [-6.136, 4.299, 17.194], [-6.225, 0.984, 17.363], [-0.911, 2.649, 17.748], [-0.945, 5.974, 17.911], [-3.35, 4.449, 18.592], [-3.369, 0.882, 18.676], [-5.604, 2.673, 19.589], [-5.57, 5.967, 19.686], [-0.23, 4.356, 20.282], [-0.208, 0.972, 20.222]]}, "structure_relaxed_in_r2scan": {"lattice_angstrom": [[0.0, 6.662, 0.0], [-7.693, 0.0, 0.0], [-2.186, -2.951, 35.391]], "species": ["Sc", "Sc", "Ag", "Ag", "Sc", "Sc", "Si", "Ag", "Sc", "Si", "Si", "Ag", "Sc", "Sc", "Si", "Si", "Si", "Si", "Si", "Si", "Si", "Si", "Si", "Si", "Si", "Si", "Si", "Si", "Si", "Si", "Si", "Si", "Si", "Si", "Si", "Si", "Si", "Si", "Si", "Si", "Si", "Si", "Si", "Si", "Si", "Si", "Si", "Si", "Si", "Si", "Si", "Si", "Si", "Si", "Si", "Si", "Si", "Si", "Si", "Si", "Si", "Si", "Sc", "Sc", "Sc", "Si", "Sc", "Si", "Si", "Sc", "Ag", "Sc", "Ag", "Ag", "Ag", "Sc", "Sc", "Ag", "Ag", "Sc", "Sc", "Ag", "Ag", "Sc", "Sc", "Ag", "Ag", "Sc", "Sc", "Ag", "Ag"], "cartesian_positions_angstrom": [[-0.355, 5.647, -14.769], [-0.311, 2.338, -14.431], [-2.472, 0.543, -13.469], [-2.55, 3.935, -13.281], [-4.95, 5.534, -12.79], [-4.849, 2.205, -12.674], [-7.175, 0.478, -12.572], [-7.527, 4.401, -12.44], [-1.12, 2.257, -11.104], [-3.4, 0.352, -10.895], [-6.149, 3.466, -10.615], [-1.039, 6.057, -10.627], [-3.618, 4.278, -10.247], [-5.95, 0.741, -10.168], [-3.806, 6.69, -8.394], [-1.833, 3.297, -8.394], [-5.777, 3.349, -8.295], [-0.108, -0.02, -8.278], [-3.774, 4.427, -7.476], [-7.694, 4.442, -7.441], [-1.956, 1.144, -7.44], [-5.796, 1.076, -7.451], [-5.77, 1.11, -5.104], [0.0, 4.442, -5.104], [-1.923, 1.11, -5.104], [-3.846, 4.442, -5.104], [-3.846, 2.221, -4.318], [-5.77, 5.552, -4.318], [0.0, 2.221, -4.318], [-1.923, 5.552, -4.318], [-3.846, 2.221, -1.963], [-5.77, 5.552, -1.963], [0.0, 2.221, -1.963], [-1.923, 5.552, -1.963], [-1.923, 3.331, -1.178], [-3.846, 6.662, -1.178], [-5.77, 3.331, -1.178], [0.0, 6.662, -1.178], [-1.923, 3.331, 1.178], [-3.846, 6.662, 1.178], [-5.77, 3.331, 1.178], [0.0, 6.662, 1.178], [0.0, 4.442, 1.963], [-1.923, 1.11, 1.963], [-3.846, 4.442, 1.963], [-5.77, 1.11, 1.963], [0.0, 4.442, 4.318], [-1.923, 1.11, 4.318], [-3.846, 4.442, 4.318], [-5.77, 1.11, 4.318], [-5.77, 5.552, 5.104], [0.0, 2.221, 5.104], [-1.923, 5.552, 5.104], [-3.846, 2.221, 5.104], [-7.605, 2.105, 7.422], [-5.878, 5.466, 7.419], [-1.956, 5.467, 7.502], [-3.781, 2.112, 7.49], [-5.745, 3.284, 8.257], [-4.0, 6.508, 8.3], [-1.746, 3.212, 8.343], [-0.007, 6.621, 8.394], [-3.684, 3.937, 9.966], [-2.195, 0.67, 10.046], [-7.183, 2.524, 10.493], [-1.246, 4.791, 10.856], [-6.243, 5.917, 10.709], [-4.592, 1.463, 11.361], [-5.176, 3.716, 12.134], [-2.988, 5.84, 12.786], [-0.452, 0.62, 12.581], [-2.505, 2.651, 12.842], [0.052, 4.347, 12.901], [-4.817, 1.04, 14.073], [-4.854, 4.28, 14.485], [-7.141, 2.527, 14.898], [-7.146, 5.992, 15.073], [-1.828, 4.312, 15.229], [-1.863, 0.938, 15.15], [-3.898, 2.629, 16.445], [-3.941, 6.053, 16.35], [-6.164, 4.295, 17.207], [-6.218, 0.987, 17.332], [-0.92, 2.655, 17.795], [-0.951, 5.986, 17.905], [-3.338, 4.463, 18.61], [-3.388, 0.876, 18.683], [-5.605, 2.666, 19.578], [-5.572, 5.968, 19.67], [-0.22, 4.376, 20.253], [-0.19, 0.957, 20.216]]}}, {"contact_face": "(100)", "contact_strains_percent": [-2.5, -6.2], "area_angstrom2": 64.1, "formula": "Ag24Sc32Si72", "electron_barrier_eV": 0.16, "hole_barrier_eV": 0.96, "interface_energy_J_per_m2": -0.31, "rough_electron_barriers_at_the_semiconductors_upper_and_lower_faces_from_the_field_in_its_middle_eV": [0.06, 0.26], "depth_of_the_deepest_atom_whose_bonding_differs_from_the_bulks_angstrom": 4.0, "k_mesh": [4, 4, 1], "largest_force_eV_per_angstrom": 0.082, "relaxation_settled": true, "thickest_mixed_layer_angstrom": 3.2, "contact_atoms": 56, "contact_atoms_over_3.6_angstrom_from_the_semiconductors": 33, "structure_from_the_learned_potential": {"lattice_angstrom": [[0.0, 6.662, 0.0], [-9.616, -3.331, 0.0], [-3.221, -2.733, 39.757]], "species": ["Ag", "Ag", "Ag", "Ag", "Ag", "Ag", "Sc", "Sc", "Sc", "Sc", "Si", "Si", "Si", "Si", "Si", "Si", "Sc", "Sc", "Sc", "Si", "Si", "Si", "Si", "Si", "Si", "Si", "Si", "Si", "Si", "Si", "Si", "Si", "Si", "Si", "Si", "Si", "Si", "Si", "Si", "Si", "Si", "Si", "Si", "Si", "Si", "Si", "Si", "Si", "Si", "Si", "Si", "Si", "Si", "Si", "Si", "Si", "Si", "Si", "Si", "Si", "Si", "Si", "Si", "Si", "Si", "Si", "Si", "Si", "Si", "Si", "Si", "Si", "Si", "Si", "Si", "Si", "Si", "Si", "Si", "Sc", "Sc", "Si", "Si", "Si", "Si", "Si", "Sc", "Sc", "Sc", "Sc", "Sc", "Si", "Ag", "Ag", "Ag", "Ag", "Ag", "Ag", "Sc", "Sc", "Sc", "Sc", "Sc", "Sc", "Ag", "Ag", "Ag", "Ag", "Ag", "Ag", "Sc", "Sc", "Sc", "Sc", "Sc", "Sc", "Ag", "Ag", "Ag", "Ag", "Ag", "Ag", "Sc", "Sc", "Sc", "Sc", "Sc", "Sc"], "cartesian_positions_angstrom": [[-4.732, 3.105, -14.584], [-1.861, -0.182, -14.621], [-1.829, 2.75, -14.633], [-8.643, 2.987, -14.516], [-8.57, -0.557, -14.493], [-4.804, -0.621, -14.356], [-6.671, -2.297, -12.994], [-3.711, 1.339, -12.622], [-2.632, 4.649, -12.592], [-0.597, 1.081, -11.969], [-8.336, 2.348, -12.046], [-8.35, -0.219, -11.984], [-4.904, -0.863, -11.406], [-4.779, 3.388, -11.117], [-2.413, 2.814, -10.585], [-2.732, -0.208, -10.462], [-6.345, 1.204, -10.45], [-0.262, 4.54, -10.184], [-7.473, -2.154, -10.133], [-0.02, 0.088, -8.45], [-5.731, 3.297, -8.356], [-3.731, -0.047, -8.297], [-7.706, 0.007, -8.304], [-2.002, 3.255, -8.257], [-5.73, 1.082, -7.513], [-0.01, 4.487, -7.474], [-3.86, 4.425, -7.459], [-7.696, -2.25, -7.438], [-1.878, 1.086, -7.409], [-7.693, -2.221, -5.104], [-3.846, 4.442, -5.104], [-5.77, 1.11, -5.104], [0.0, 4.442, -5.104], [-1.923, 1.11, -5.104], [-5.77, -1.11, -4.318], [-1.923, 5.552, -4.318], [-3.846, 2.221, -4.318], [-7.693, 2.221, -4.318], [0.0, 2.221, -4.318], [-5.77, -1.11, -1.963], [-1.923, 5.552, -1.963], [-3.846, 2.221, -1.963], [-7.693, 2.221, -1.963], [0.0, 2.221, -1.963], [-3.846, 0.0, -1.178], [0.0, 6.662, -1.178], [-1.923, 3.331, -1.178], [-5.77, 3.331, -1.178], [-7.693, 0.0, -1.178], [-3.846, 0.0, 1.178], [0.0, 6.662, 1.178], [-1.923, 3.331, 1.178], [-5.77, 3.331, 1.178], [-7.693, 0.0, 1.178], [-1.923, 1.11, 1.963], [-7.693, -2.221, 1.963], [0.0, 4.442, 1.963], [-3.846, 4.442, 1.963], [-5.77, 1.11, 1.963], [-1.923, 1.11, 4.318], [-7.693, -2.221, 4.318], [0.0, 4.442, 4.318], [-3.846, 4.442, 4.318], [-5.77, 1.11, 4.318], [0.0, 2.221, 5.104], [-5.77, -1.11, 5.104], [-7.693, 2.221, 5.104], [-1.923, 5.552, 5.104], [-3.846, 2.221, 5.104], [-0.03, 2.196, 7.43], [-3.793, 2.263, 7.425], [-7.587, 2.202, 7.434], [-1.909, 5.547, 7.521], [-5.826, -1.128, 7.517], [-9.477, 3.302, 8.232], [-3.938, 0.066, 8.236], [-7.835, 0.044, 8.294], [-5.678, 3.296, 8.34], [-1.896, 3.322, 8.329], [-1.817, 0.634, 10.028], [-6.694, -1.556, 10.464], [-8.732, 0.47, 10.504], [-8.78, 3.19, 10.553], [-4.595, 0.509, 10.523], [-4.965, 2.988, 10.66], [-1.695, 3.435, 10.722], [-6.791, 1.523, 12.149], [-3.896, 5.134, 12.243], [-9.412, -1.45, 12.381], [-0.543, 5.216, 12.471], [-3.23, 1.875, 12.484], [-6.645, -1.398, 13.212], [-8.169, 3.314, 14.276], [-5.151, 3.323, 14.293], [-1.94, 0.175, 14.265], [-5.083, 0.384, 14.363], [-1.908, 3.55, 14.342], [-8.267, 0.377, 14.44], [-3.526, 5.193, 16.026], [-6.695, -1.492, 16.1], [-0.301, 1.839, 16.016], [-3.488, 1.869, 16.163], [-6.651, 1.874, 16.347], [-0.278, 5.24, 16.107], [-1.887, 3.592, 17.865], [-5.057, 3.631, 18.019], [-8.34, 3.595, 17.942], [-1.901, 0.15, 17.924], [-5.054, 0.096, 17.98], [-8.348, 0.138, 17.857], [-3.393, 5.192, 19.826], [-6.729, -1.446, 19.77], [-0.32, 1.887, 19.685], [-3.503, 1.861, 19.762], [-6.764, 1.857, 19.79], [-0.266, 5.182, 19.803], [-1.77, 3.37, 21.671], [-5.124, 3.541, 21.495], [-8.404, 3.642, 21.609], [-1.773, 0.347, 21.635], [-5.132, 0.196, 21.542], [-8.393, 0.098, 21.69], [-3.448, 5.186, 23.198], [-6.725, -1.49, 23.38], [-0.288, 1.845, 23.929], [-3.535, 1.85, 23.35], [-6.662, 1.913, 23.324], [-0.305, 5.199, 23.434]]}, "structure_relaxed_in_r2scan": {"lattice_angstrom": [[0.0, 6.662, 0.0], [-9.616, -3.331, 0.0], [-3.257, -2.725, 39.635]], "species": ["Ag", "Ag", "Ag", "Ag", "Ag", "Ag", "Sc", "Sc", "Sc", "Sc", "Si", "Si", "Si", "Si", "Si", "Si", "Sc", "Sc", "Sc", "Si", "Si", "Si", "Si", "Si", "Si", "Si", "Si", "Si", "Si", "Si", "Si", "Si", "Si", "Si", "Si", "Si", "Si", "Si", "Si", "Si", "Si", "Si", "Si", "Si", "Si", "Si", "Si", "Si", "Si", "Si", "Si", "Si", "Si", "Si", "Si", "Si", "Si", "Si", "Si", "Si", "Si", "Si", "Si", "Si", "Si", "Si", "Si", "Si", "Si", "Si", "Si", "Si", "Si", "Si", "Si", "Si", "Si", "Si", "Si", "Sc", "Sc", "Si", "Si", "Si", "Si", "Si", "Sc", "Sc", "Sc", "Sc", "Sc", "Si", "Ag", "Ag", "Ag", "Ag", "Ag", "Ag", "Sc", "Sc", "Sc", "Sc", "Sc", "Sc", "Ag", "Ag", "Ag", "Ag", "Ag", "Ag", "Sc", "Sc", "Sc", "Sc", "Sc", "Sc", "Ag", "Ag", "Ag", "Ag", "Ag", "Ag", "Sc", "Sc", "Sc", "Sc", "Sc", "Sc"], "cartesian_positions_angstrom": [[-4.761, 3.073, -14.585], [-1.822, -0.173, -14.559], [-1.815, 2.734, -14.568], [-8.551, 2.978, -14.527], [-8.495, -0.565, -14.482], [-4.827, -0.598, -14.335], [-6.619, -2.292, -12.932], [-3.726, 1.362, -12.565], [-2.71, 4.656, -12.574], [-0.66, 1.1, -11.954], [-8.356, 2.391, -12.031], [-8.373, -0.2, -11.982], [-4.899, -0.846, -11.344], [-4.779, 3.377, -11.034], [-2.422, 2.883, -10.582], [-2.709, -0.269, -10.491], [-6.378, 1.21, -10.492], [-0.286, 4.565, -10.211], [-7.539, -2.165, -10.152], [-0.009, 0.065, -8.433], [-5.762, 3.301, -8.359], [-3.728, -0.046, -8.332], [-7.723, 0.017, -8.307], [-1.998, 3.249, -8.242], [-5.741, 1.08, -7.503], [-0.011, 4.47, -7.461], [-3.876, 4.423, -7.466], [-7.707, -2.232, -7.434], [-1.871, 1.072, -7.409], [-7.693, -2.221, -5.104], [-3.846, 4.442, -5.104], [-5.77, 1.11, -5.104], [0.0, 4.442, -5.104], [-1.923, 1.11, -5.104], [-5.77, -1.11, -4.318], [-1.923, 5.552, -4.318], [-3.846, 2.221, -4.318], [-7.693, 2.221, -4.318], [0.0, 2.221, -4.318], [-5.77, -1.11, -1.963], [-1.923, 5.552, -1.963], [-3.846, 2.221, -1.963], [-7.693, 2.221, -1.963], [0.0, 2.221, -1.963], [-3.846, 0.0, -1.178], [0.0, 6.662, -1.178], [-1.923, 3.331, -1.178], [-5.77, 3.331, -1.178], [-7.693, 0.0, -1.178], [-3.846, 0.0, 1.178], [0.0, 6.662, 1.178], [-1.923, 3.331, 1.178], [-5.77, 3.331, 1.178], [-7.693, 0.0, 1.178], [-1.923, 1.11, 1.963], [-7.693, -2.221, 1.963], [0.0, 4.442, 1.963], [-3.846, 4.442, 1.963], [-5.77, 1.11, 1.963], [-1.923, 1.11, 4.318], [-7.693, -2.221, 4.318], [0.0, 4.442, 4.318], [-3.846, 4.442, 4.318], [-5.77, 1.11, 4.318], [0.0, 2.221, 5.104], [-5.77, -1.11, 5.104], [-7.693, 2.221, 5.104], [-1.923, 5.552, 5.104], [-3.846, 2.221, 5.104], [-0.024, 2.198, 7.441], [-3.785, 2.252, 7.438], [-7.586, 2.203, 7.442], [-1.916, 5.55, 7.506], [-5.818, -1.134, 7.517], [-9.474, 3.285, 8.243], [-3.94, 0.05, 8.269], [-7.827, 0.046, 8.314], [-5.668, 3.281, 8.362], [-1.881, 3.332, 8.341], [-1.805, 0.628, 10.017], [-6.701, -1.546, 10.476], [-8.739, 0.445, 10.538], [-8.768, 3.171, 10.574], [-4.598, 0.527, 10.559], [-4.921, 3.01, 10.663], [-1.694, 3.431, 10.739], [-6.783, 1.526, 12.133], [-3.89, 5.126, 12.284], [-9.426, -1.466, 12.411], [-0.544, 5.218, 12.483], [-3.215, 1.89, 12.505], [-6.64, -1.403, 13.236], [-8.156, 3.295, 14.234], [-5.149, 3.32, 14.307], [-1.945, 0.169, 14.26], [-5.086, 0.388, 14.366], [-1.885, 3.559, 14.388], [-8.267, 0.373, 14.437], [-3.518, 5.201, 16.021], [-6.71, -1.494, 16.096], [-0.296, 1.839, 16.027], [-3.486, 1.875, 16.161], [-6.66, 1.867, 16.336], [-0.264, 5.248, 16.106], [-1.887, 3.602, 17.842], [-5.043, 3.625, 17.954], [-8.333, 3.583, 17.963], [-1.903, 0.147, 17.921], [-5.047, 0.101, 17.927], [-8.347, 0.15, 17.839], [-3.405, 5.189, 19.797], [-6.712, -1.442, 19.703], [-0.324, 1.9, 19.651], [-3.521, 1.866, 19.732], [-6.746, 1.859, 19.742], [-0.276, 5.176, 19.777], [-1.761, 3.356, 21.631], [-5.138, 3.533, 21.474], [-8.383, 3.638, 21.518], [-1.768, 0.349, 21.569], [-5.149, 0.196, 21.512], [-8.372, 0.101, 21.637], [-3.449, 5.185, 23.113], [-6.705, -1.493, 23.314], [-0.278, 1.832, 23.758], [-3.569, 1.842, 23.263], [-6.675, 1.909, 23.264], [-0.298, 5.205, 23.337]]}}, {"contact_face": "(110)", "contact_strains_percent": [-0.5, -2.5], "area_angstrom2": 64.1, "formula": "Ag22Sc24Si82", "electron_barrier_eV": 0.34, "hole_barrier_eV": 0.78, "interface_energy_J_per_m2": -0.12, "k_mesh": [4, 4, 1], "largest_force_eV_per_angstrom": 0.033, "relaxation_settled": true, "thickest_mixed_layer_angstrom": 0.7, "contact_atoms": 46, "contact_atoms_over_3.6_angstrom_from_the_semiconductors": 24, "structure_from_the_learned_potential": {"lattice_angstrom": [[0.0, 6.662, 0.0], [-9.616, -3.331, 0.0], [-0.616, 2.558, 39.851]], "species": ["Sc", "Sc", "Sc", "Sc", "Ag", "Ag", "Ag", "Ag", "Si", "Ag", "Ag", "Ag", "Sc", "Sc", "Sc", "Sc", "Si", "Si", "Si", "Si", "Si", "Si", "Si", "Si", "Si", "Si", "Si", "Si", "Si", "Si", "Si", "Si", "Si", "Si", "Si", "Si", "Si", "Si", "Si", "Si", "Si", "Si", "Si", "Si", "Si", "Si", "Si", "Si", "Si", "Si", "Si", "Si", "Si", "Si", "Si", "Si", "Si", "Si", "Si", "Si", "Si", "Si", "Si", "Si", "Si", "Si", "Si", "Si", "Si", "Si", "Si", "Si", "Si", "Si", "Si", "Si", "Si", "Si", "Si", "Si", "Si", "Si", "Si", "Si", "Si", "Si", "Si", "Si", "Si", "Si", "Si", "Si", "Si", "Si", "Si", "Si", "Sc", "Sc", "Sc", "Sc", "Ag", "Ag", "Ag", "Si", "Ag", "Ag", "Ag", "Ag", "Sc", "Sc", "Sc", "Sc", "Ag", "Ag", "Ag", "Ag", "Sc", "Sc", "Sc", "Sc", "Ag", "Ag", "Ag", "Ag", "Sc", "Sc", "Sc", "Sc"], "cartesian_positions_angstrom": [[-5.681, 3.715, -16.479], [-0.891, 0.412, -16.317], [-0.885, 3.747, -16.323], [-5.71, 0.381, -16.284], [-3.316, 5.394, -15.927], [-8.087, -1.286, -15.932], [-3.282, 2.032, -15.908], [-8.108, 2.058, -15.911], [-5.719, 2.192, -14.217], [-5.702, -1.585, -14.066], [-0.787, 2.112, -13.998], [-1.008, 5.454, -13.988], [-3.286, 3.672, -13.475], [-8.098, 3.69, -13.454], [-7.798, 0.378, -13.436], [-3.646, 0.37, -13.431], [-1.894, 5.508, -11.544], [-9.617, -1.154, -11.544], [-5.757, -1.144, -11.553], [-3.832, 2.165, -11.312], [-7.69, 2.154, -11.299], [-1.885, 3.304, -10.602], [-0.015, 6.636, -10.604], [-3.824, -0.074, -10.593], [-5.761, 3.32, -10.594], [-7.689, -0.082, -10.589], [-1.908, 3.349, -8.245], [-5.764, 3.354, -8.246], [-0.002, 0.017, -8.246], [-3.84, -0.005, -8.237], [-7.684, -0.008, -8.234], [-5.763, 1.127, -7.474], [-1.92, 1.126, -7.466], [-9.606, 1.126, -7.467], [-3.838, 4.441, -7.456], [-7.69, -2.223, -7.454], [-7.693, -2.221, -5.104], [-3.846, 4.442, -5.104], [-5.77, 1.11, -5.104], [0.0, 4.442, -5.104], [-1.923, 1.11, -5.104], [-5.77, -1.11, -4.318], [-1.923, 5.552, -4.318], [-3.846, 2.221, -4.318], [-7.693, 2.221, -4.318], [0.0, 2.221, -4.318], [-5.77, -1.11, -1.963], [-1.923, 5.552, -1.963], [-3.846, 2.221, -1.963], [-7.693, 2.221, -1.963], [0.0, 2.221, -1.963], [-3.846, 0.0, -1.178], [0.0, 6.662, -1.178], [-1.923, 3.331, -1.178], [-5.77, 3.331, -1.178], [-7.693, 0.0, -1.178], [-3.846, 0.0, 1.178], [0.0, 6.662, 1.178], [-1.923, 3.331, 1.178], [-5.77, 3.331, 1.178], [-7.693, 0.0, 1.178], [-1.923, 1.11, 1.963], [-7.693, -2.221, 1.963], [0.0, 4.442, 1.963], [-3.846, 4.442, 1.963], [-5.77, 1.11, 1.963], [-1.923, 1.11, 4.318], [-7.693, -2.221, 4.318], [0.0, 4.442, 4.318], [-3.846, 4.442, 4.318], [-5.77, 1.11, 4.318], [0.0, 2.221, 5.104], [-5.77, -1.11, 5.104], [-7.693, 2.221, 5.104], [-1.923, 5.552, 5.104], [-3.846, 2.221, 5.104], [-1.928, 5.554, 7.453], [-5.78, -1.109, 7.453], [-0.011, 2.204, 7.464], [-7.697, 2.204, 7.464], [-3.854, 2.201, 7.473], [-1.932, 3.338, 8.23], [-5.775, 3.337, 8.232], [-3.854, -0.025, 8.248], [-7.709, -0.019, 8.242], [-9.615, 3.312, 8.242], [-1.931, 3.414, 10.583], [-3.861, 0.011, 10.595], [-5.795, 3.41, 10.586], [-9.605, -3.303, 10.599], [-7.736, 0.027, 10.598], [-1.932, 1.177, 11.289], [-5.793, 1.171, 11.298], [-3.863, 4.473, 11.546], [-9.618, 1.152, 11.534], [-7.726, -2.178, 11.535], [-5.948, 2.964, 13.424], [-1.491, -0.354, 13.445], [-1.809, 2.957, 13.429], [-6.306, -0.342, 13.46], [-8.594, -2.116, 13.982], [-8.809, 1.222, 13.988], [-3.896, 4.92, 14.059], [-3.885, 1.138, 14.212], [-1.494, 1.272, 15.9], [-6.318, 1.295, 15.896], [-1.513, 4.618, 15.922], [-6.288, -2.062, 15.92], [-3.89, 2.944, 16.276], [-8.716, -0.421, 16.312], [-8.706, 2.914, 16.304], [-3.916, -0.393, 16.473], [-8.72, 1.298, 18.902], [-3.912, 4.541, 18.909], [-8.714, -2.077, 18.902], [-3.908, 1.35, 18.923], [-1.492, -0.384, 18.58], [-6.331, -0.384, 18.604], [-1.487, 2.95, 18.54], [-6.315, 2.945, 18.508], [-1.503, 4.593, 20.94], [-6.315, -2.123, 20.921], [-1.506, 1.305, 20.94], [-6.311, 1.348, 20.937], [-3.886, -0.39, 21.24], [-8.725, -0.39, 21.263], [-3.902, 2.942, 21.337], [-8.732, 2.938, 21.305]]}, "structure_relaxed_in_r2scan": {"lattice_angstrom": [[0.0, 6.662, 0.0], [-9.616, -3.331, 0.0], [-0.611, 2.566, 39.816]], "species": ["Sc", "Sc", "Sc", "Sc", "Ag", "Ag", "Ag", "Ag", "Si", "Ag", "Ag", "Ag", "Sc", "Sc", "Sc", "Sc", "Si", "Si", "Si", "Si", "Si", "Si", "Si", "Si", "Si", "Si", "Si", "Si", "Si", "Si", "Si", "Si", "Si", "Si", "Si", "Si", "Si", "Si", "Si", "Si", "Si", "Si", "Si", "Si", "Si", "Si", "Si", "Si", "Si", "Si", "Si", "Si", "Si", "Si", "Si", "Si", "Si", "Si", "Si", "Si", "Si", "Si", "Si", "Si", "Si", "Si", "Si", "Si", "Si", "Si", "Si", "Si", "Si", "Si", "Si", "Si", "Si", "Si", "Si", "Si", "Si", "Si", "Si", "Si", "Si", "Si", "Si", "Si", "Si", "Si", "Si", "Si", "Si", "Si", "Si", "Si", "Sc", "Sc", "Sc", "Sc", "Ag", "Ag", "Ag", "Si", "Ag", "Ag", "Ag", "Ag", "Sc", "Sc", "Sc", "Sc", "Ag", "Ag", "Ag", "Ag", "Sc", "Sc", "Sc", "Sc", "Ag", "Ag", "Ag", "Ag", "Sc", "Sc", "Sc", "Sc"], "cartesian_positions_angstrom": [[-5.694, 3.713, -16.478], [-0.901, 0.401, -16.317], [-0.883, 3.735, -16.325], [-5.713, 0.38, -16.294], [-3.323, 5.389, -15.917], [-8.094, -1.285, -15.913], [-3.271, 2.028, -15.899], [-8.124, 2.045, -15.911], [-5.716, 2.207, -14.189], [-5.714, -1.617, -14.05], [-0.778, 2.107, -14.006], [-1.032, 5.438, -13.998], [-3.264, 3.66, -13.518], [-8.151, 3.676, -13.513], [-7.779, 0.375, -13.482], [-3.668, 0.369, -13.473], [-1.898, 5.526, -11.518], [-9.621, -1.132, -11.525], [-5.758, -1.151, -11.557], [-3.842, 2.161, -11.34], [-7.676, 2.157, -11.335], [-1.898, 3.304, -10.6], [-0.003, 6.639, -10.607], [-3.835, -0.078, -10.584], [-5.759, 3.321, -10.589], [-7.682, -0.081, -10.584], [-1.913, 3.35, -8.246], [-5.764, 3.352, -8.242], [0.001, 0.019, -8.249], [-3.84, 0.001, -8.229], [-7.689, 0.001, -8.229], [-5.764, 1.123, -7.469], [-1.916, 1.123, -7.463], [-9.612, 1.124, -7.463], [-3.839, 4.442, -7.454], [-7.69, -2.221, -7.454], [-7.693, -2.221, -5.104], [-3.846, 4.442, -5.104], [-5.77, 1.11, -5.104], [0.0, 4.442, -5.104], [-1.923, 1.11, -5.104], [-5.77, -1.11, -4.318], [-1.923, 5.552, -4.318], [-3.846, 2.221, -4.318], [-7.693, 2.221, -4.318], [0.0, 2.221, -4.318], [-5.77, -1.11, -1.963], [-1.923, 5.552, -1.963], [-3.846, 2.221, -1.963], [-7.693, 2.221, -1.963], [0.0, 2.221, -1.963], [-3.846, 0.0, -1.178], [0.0, 6.662, -1.178], [-1.923, 3.331, -1.178], [-5.77, 3.331, -1.178], [-7.693, 0.0, -1.178], [-3.846, 0.0, 1.178], [0.0, 6.662, 1.178], [-1.923, 3.331, 1.178], [-5.77, 3.331, 1.178], [-7.693, 0.0, 1.178], [-1.923, 1.11, 1.963], [-7.693, -2.221, 1.963], [0.0, 4.442, 1.963], [-3.846, 4.442, 1.963], [-5.77, 1.11, 1.963], [-1.923, 1.11, 4.318], [-7.693, -2.221, 4.318], [0.0, 4.442, 4.318], [-3.846, 4.442, 4.318], [-5.77, 1.11, 4.318], [0.0, 2.221, 5.104], [-5.77, -1.11, 5.104], [-7.693, 2.221, 5.104], [-1.923, 5.552, 5.104], [-3.846, 2.221, 5.104], [-1.928, 5.552, 7.453], [-5.777, -1.111, 7.453], [-0.005, 2.206, 7.463], [-7.701, 2.207, 7.463], [-3.852, 2.207, 7.469], [-1.928, 3.33, 8.227], [-5.776, 3.329, 8.228], [-3.852, -0.022, 8.242], [-7.704, -0.02, 8.245], [-9.618, 3.311, 8.248], [-1.936, 3.411, 10.582], [-3.858, 0.01, 10.588], [-5.782, 3.409, 10.582], [-9.614, -3.309, 10.605], [-7.72, 0.026, 10.6], [-1.941, 1.172, 11.334], [-5.775, 1.169, 11.338], [-3.858, 4.482, 11.556], [-9.612, 1.131, 11.524], [-7.719, -2.196, 11.519], [-5.936, 2.961, 13.473], [-1.449, -0.346, 13.511], [-1.83, 2.956, 13.48], [-6.339, -0.33, 13.517], [-8.572, -2.106, 13.998], [-8.826, 1.22, 14.005], [-3.89, 4.948, 14.049], [-3.889, 1.122, 14.189], [-1.479, 1.287, 15.909], [-6.333, 1.299, 15.898], [-1.51, 4.612, 15.912], [-6.282, -2.059, 15.917], [-3.892, 2.948, 16.295], [-8.721, -0.406, 16.328], [-8.703, 2.928, 16.316], [-3.909, -0.384, 16.479], [-8.721, 1.295, 18.888], [-3.912, 4.548, 18.9], [-8.711, -2.066, 18.884], [-3.901, 1.347, 18.906], [-1.485, -0.382, 18.594], [-6.328, -0.386, 18.599], [-1.491, 2.945, 18.552], [-6.313, 2.95, 18.516], [-1.496, 4.597, 20.932], [-6.317, -2.118, 20.914], [-1.506, 1.296, 20.935], [-6.305, 1.345, 20.92], [-3.888, -0.385, 21.221], [-8.731, -0.389, 21.224], [-3.904, 2.942, 21.304], [-8.726, 2.946, 21.267]]}}, {"contact_face": "(100)", "contact_strains_percent": [-1.5, -2.5], "area_angstrom2": 89.7, "formula": "Ag32Sc44Si98", "electron_barrier_eV": 0.13, "hole_barrier_eV": 0.99, "interface_energy_J_per_m2": -0.1, "rough_electron_barriers_at_the_semiconductors_upper_and_lower_faces_from_the_field_in_its_middle_eV": [0.08, 0.18], "depth_of_the_deepest_atom_whose_bonding_differs_from_the_bulks_angstrom": 3.9, "k_mesh": [4, 2, 1], "largest_force_eV_per_angstrom": 0.113, "relaxation_settled": true, "thickest_mixed_layer_angstrom": 2.8, "contact_atoms": 76, "contact_atoms_over_3.6_angstrom_from_the_semiconductors": 45, "structure_from_the_learned_potential": {"lattice_angstrom": [[0.0, 6.662, 0.0], [-13.463, -3.331, 0.0], [3.425, -0.206, 38.58]], "species": ["Ag", "Ag", "Ag", "Ag", "Ag", "Ag", "Ag", "Ag", "Sc", "Sc", "Sc", "Si", "Sc", "Sc", "Si", "Sc", "Sc", "Si", "Si", "Si", "Si", "Si", "Sc", "Sc", "Sc", "Si", "Si", "Si", "Si", "Si", "Si", "Si", "Si", "Si", "Si", "Si", "Si", "Si", "Si", "Si", "Si", "Si", "Si", "Si", "Si", "Si", "Si", "Si", "Si", "Si", "Si", "Si", "Si", "Si", "Si", "Si", "Si", "Si", "Si", "Si", "Si", "Si", "Si", "Si", "Si", "Si", "Si", "Si", "Si", "Si", "Si", "Si", "Si", "Si", "Si", "Si", "Si", "Si", "Si", "Si", "Si", "Si", "Si", "Si", "Si", "Si", "Si", "Si", "Si", "Si", "Si", "Si", "Si", "Si", "Si", "Si", "Si", "Si", "Si", "Si", "Si", "Si", "Si", "Si", "Si", "Si", "Si", "Si", "Si", "Sc", "Sc", "Si", "Sc", "Si", "Si", "Si", "Si", "Si", "Si", "Sc", "Sc", "Sc", "Sc", "Sc", "Sc", "Sc", "Ag", "Ag", "Ag", "Ag", "Ag", "Ag", "Ag", "Ag", "Sc", "Sc", "Sc", "Sc", "Sc", "Sc", "Sc", "Sc", "Ag", "Ag", "Ag", "Ag", "Ag", "Ag", "Ag", "Ag", "Sc", "Sc", "Sc", "Sc", "Sc", "Sc", "Sc", "Sc", "Ag", "Ag", "Ag", "Ag", "Ag", "Ag", "Ag", "Ag", "Sc", "Sc", "Sc", "Sc", "Sc", "Sc", "Sc", "Sc"], "cartesian_positions_angstrom": [[-3.026, 0.713, -14.243], [-12.415, 0.255, -14.284], [-9.419, 3.89, -14.044], [-12.492, -2.773, -14.257], [-5.924, 3.694, -13.843], [-5.919, 0.559, -13.861], [-9.282, 0.225, -13.692], [-3.079, 3.406, -13.513], [-11.044, 2.133, -12.461], [-0.606, 4.353, -12.182], [-1.163, 1.078, -12.307], [-3.061, 5.71, -12.371], [-7.624, 2.262, -12.175], [-11.324, -1.329, -12.009], [-8.095, -1.546, -11.906], [-5.171, 4.514, -11.028], [-4.4, 1.12, -11.119], [-12.923, 3.183, -10.694], [-2.574, 3.095, -10.74], [-9.564, 3.565, -10.715], [-6.867, 0.052, -10.613], [-12.056, 0.806, -10.433], [-9.42, 0.723, -10.181], [-1.999, 5.673, -9.777], [-0.223, 2.227, -9.564], [-5.799, 3.297, -8.526], [-9.555, 3.37, -8.35], [-3.985, 0.028, -8.393], [-7.553, -0.09, -8.284], [-2.173, 3.271, -8.237], [-11.506, 0.089, -8.206], [-13.341, 3.248, -8.196], [-7.623, 4.377, -7.47], [-4.019, 4.471, -7.472], [-1.979, 1.015, -7.47], [-5.773, 1.19, -7.452], [-11.472, -2.204, -7.465], [-9.507, 1.136, -7.455], [-0.081, 4.371, -7.434], [-7.693, 4.442, -5.104], [-3.846, 4.442, -5.104], [-5.77, 1.11, -5.104], [0.0, 4.442, -5.104], [-1.923, 1.11, -5.104], [-9.616, 1.11, -5.104], [-11.539, -2.221, -5.104], [-5.77, -1.11, -4.318], [-1.923, 5.552, -4.318], [-3.846, 2.221, -4.318], [-11.539, 2.221, -4.318], [0.0, 2.221, -4.318], [-7.693, 2.221, -4.318], [-9.616, -1.11, -4.318], [-5.77, -1.11, -1.963], [-1.923, 5.552, -1.963], [-3.846, 2.221, -1.963], [-11.539, 2.221, -1.963], [0.0, 2.221, -1.963], [-7.693, 2.221, -1.963], [-9.616, -1.11, -1.963], [-3.846, 0.0, -1.178], [0.0, 6.662, -1.178], [-1.923, 3.331, -1.178], [-9.616, 3.331, -1.178], [-11.539, 0.0, -1.178], [-5.77, 3.331, -1.178], [-7.693, 0.0, -1.178], [-3.846, 0.0, 1.178], [0.0, 6.662, 1.178], [-1.923, 3.331, 1.178], [-9.616, 3.331, 1.178], [-11.539, 0.0, 1.178], [-5.77, 3.331, 1.178], [-7.693, 0.0, 1.178], [-1.923, 1.11, 1.963], [-11.539, -2.221, 1.963], [0.0, 4.442, 1.963], [-7.693, 4.442, 1.963], [-9.616, 1.11, 1.963], [-3.846, 4.442, 1.963], [-5.77, 1.11, 1.963], [-1.923, 1.11, 4.318], [-11.539, -2.221, 4.318], [0.0, 4.442, 4.318], [-7.693, 4.442, 4.318], [-9.616, 1.11, 4.318], [-3.846, 4.442, 4.318], [-5.77, 1.11, 4.318], [0.0, 2.221, 5.104], [-9.616, -1.11, 5.104], [-11.539, 2.221, 5.104], [-5.77, -1.11, 5.104], [-7.693, 2.221, 5.104], [-1.923, 5.552, 5.104], [-3.846, 2.221, 5.104], [-3.904, 2.331, 7.407], [-7.714, 2.27, 7.412], [-13.41, -1.17, 7.45], [-11.467, 2.218, 7.477], [-1.804, 5.566, 7.501], [-9.696, -1.087, 7.51], [-5.79, -1.014, 7.5], [-1.885, 3.26, 8.169], [-3.73, 0.125, 8.148], [-7.806, 0.088, 8.28], [-9.555, 3.357, 8.354], [-5.875, 3.394, 8.284], [-13.322, 3.314, 8.392], [-11.653, 0.053, 8.395], [-3.873, 4.598, 9.596], [-5.576, 1.056, 9.93], [-2.286, 2.613, 10.391], [-10.585, -1.497, 10.543], [-8.396, 0.432, 10.56], [-8.533, 3.309, 10.576], [-12.662, 2.921, 10.681], [-2.932, 0.292, 10.874], [-12.451, 0.464, 10.813], [-6.053, 3.682, 10.985], [-1.351, 4.861, 11.889], [-0.495, 1.596, 12.027], [-10.413, 1.859, 12.018], [-7.921, -1.47, 12.463], [-4.052, 2.366, 12.37], [-4.667, -0.997, 12.452], [-7.237, 1.812, 12.562], [-12.428, 0.292, 13.658], [-2.448, 0.241, 13.904], [-12.36, 3.362, 13.77], [-5.906, 3.71, 14.265], [-9.235, 0.379, 14.285], [-9.28, 3.411, 14.263], [-2.528, 3.733, 14.274], [-5.996, 0.256, 14.517], [-7.631, -1.432, 15.969], [-11.008, -1.43, 15.642], [-0.712, 1.943, 15.545], [-4.162, 1.94, 15.866], [-7.633, 1.97, 16.043], [-11.03, 1.873, 15.908], [-0.67, 5.295, 15.641], [-4.112, 5.306, 15.936], [-5.891, 3.586, 17.684], [-9.436, 3.677, 17.591], [-12.634, -2.949, 17.566], [-2.28, 0.361, 17.473], [-5.935, 0.284, 17.669], [-9.389, 0.173, 17.591], [-12.637, 0.144, 17.62], [-2.286, 3.536, 17.429], [-7.649, -1.419, 19.381], [-10.979, -1.414, 19.482], [-0.819, 1.936, 19.428], [-4.083, 1.924, 19.281], [-7.617, 1.93, 19.446], [-10.968, 1.945, 19.36], [-0.805, 5.265, 19.306], [-4.098, 5.27, 19.192], [-5.685, 3.634, 20.985], [-9.439, 3.474, 21.295], [-12.652, -3.187, 21.272], [-2.559, 0.123, 21.119], [-5.707, 0.192, 20.951], [-9.419, 0.365, 21.267], [-12.592, 0.404, 21.148], [-2.635, 3.736, 21.08], [-7.475, -1.45, 22.582], [-11.097, -1.325, 22.953], [-1.028, 2.026, 22.686], [-4.229, 1.863, 22.874], [-7.408, 1.858, 22.789], [-11.054, 1.929, 23.249], [-0.9, 5.163, 22.996], [-4.164, 5.239, 23.032]]}, "structure_relaxed_in_r2scan": {"lattice_angstrom": [[0.0, 6.662, 0.0], [-13.463, -3.331, 0.0], [3.429, -0.172, 38.496]], "species": ["Ag", "Ag", "Ag", "Ag", "Ag", "Ag", "Ag", "Ag", "Sc", "Sc", "Sc", "Si", "Sc", "Sc", "Si", "Sc", "Sc", "Si", "Si", "Si", "Si", "Si", "Sc", "Sc", "Sc", "Si", "Si", "Si", "Si", "Si", "Si", "Si", "Si", "Si", "Si", "Si", "Si", "Si", "Si", "Si", "Si", "Si", "Si", "Si", "Si", "Si", "Si", "Si", "Si", "Si", "Si", "Si", "Si", "Si", "Si", "Si", "Si", "Si", "Si", "Si", "Si", "Si", "Si", "Si", "Si", "Si", "Si", "Si", "Si", "Si", "Si", "Si", "Si", "Si", "Si", "Si", "Si", "Si", "Si", "Si", "Si", "Si", "Si", "Si", "Si", "Si", "Si", "Si", "Si", "Si", "Si", "Si", "Si", "Si", "Si", "Si", "Si", "Si", "Si", "Si", "Si", "Si", "Si", "Si", "Si", "Si", "Si", "Si", "Si", "Sc", "Sc", "Si", "Sc", "Si", "Si", "Si", "Si", "Si", "Si", "Sc", "Sc", "Sc", "Sc", "Sc", "Sc", "Sc", "Ag", "Ag", "Ag", "Ag", "Ag", "Ag", "Ag", "Ag", "Sc", "Sc", "Sc", "Sc", "Sc", "Sc", "Sc", "Sc", "Ag", "Ag", "Ag", "Ag", "Ag", "Ag", "Ag", "Ag", "Sc", "Sc", "Sc", "Sc", "Sc", "Sc", "Sc", "Sc", "Ag", "Ag", "Ag", "Ag", "Ag", "Ag", "Ag", "Ag", "Sc", "Sc", "Sc", "Sc", "Sc", "Sc", "Sc", "Sc"], "cartesian_positions_angstrom": [[-3.01, 0.654, -14.218], [-12.45, 0.201, -14.234], [-9.412, 3.863, -14.085], [-12.522, -2.791, -14.237], [-5.899, 3.63, -13.826], [-5.907, 0.548, -13.895], [-9.282, 0.173, -13.649], [-3.045, 3.406, -13.536], [-11.037, 2.11, -12.47], [-0.612, 4.39, -12.185], [-1.152, 1.114, -12.295], [-3.071, 5.687, -12.323], [-7.667, 2.246, -12.202], [-11.296, -1.351, -12.016], [-8.109, -1.566, -11.931], [-5.148, 4.504, -11.032], [-4.398, 1.129, -11.18], [-12.915, 3.203, -10.712], [-2.583, 3.103, -10.731], [-9.548, 3.581, -10.696], [-6.864, 0.031, -10.615], [-12.075, 0.85, -10.419], [-9.416, 0.716, -10.179], [-1.973, 5.67, -9.749], [-0.217, 2.226, -9.53], [-5.801, 3.304, -8.516], [-9.564, 3.37, -8.338], [-3.98, 0.052, -8.402], [-7.552, -0.077, -8.267], [-2.179, 3.282, -8.221], [-11.512, 0.102, -8.219], [-13.334, 3.257, -8.193], [-7.63, 4.379, -7.466], [-4.026, 4.488, -7.473], [-1.985, 1.028, -7.461], [-5.77, 1.197, -7.451], [-11.476, -2.201, -7.462], [-9.509, 1.133, -7.444], [-0.082, 4.372, -7.435], [-7.693, 4.442, -5.104], [-3.846, 4.442, -5.104], [-5.77, 1.11, -5.104], [0.0, 4.442, -5.104], [-1.923, 1.11, -5.104], [-9.616, 1.11, -5.104], [-11.539, -2.221, -5.104], [-5.77, -1.11, -4.318], [-1.923, 5.552, -4.318], [-3.846, 2.221, -4.318], [-11.539, 2.221, -4.318], [0.0, 2.221, -4.318], [-7.693, 2.221, -4.318], [-9.616, -1.11, -4.318], [-5.77, -1.11, -1.963], [-1.923, 5.552, -1.963], [-3.846, 2.221, -1.963], [-11.539, 2.221, -1.963], [0.0, 2.221, -1.963], [-7.693, 2.221, -1.963], [-9.616, -1.11, -1.963], [-3.846, 0.0, -1.178], [0.0, 6.662, -1.178], [-1.923, 3.331, -1.178], [-9.616, 3.331, -1.178], [-11.539, 0.0, -1.178], [-5.77, 3.331, -1.178], [-7.693, 0.0, -1.178], [-3.846, 0.0, 1.178], [0.0, 6.662, 1.178], [-1.923, 3.331, 1.178], [-9.616, 3.331, 1.178], [-11.539, 0.0, 1.178], [-5.77, 3.331, 1.178], [-7.693, 0.0, 1.178], [-1.923, 1.11, 1.963], [-11.539, -2.221, 1.963], [0.0, 4.442, 1.963], [-7.693, 4.442, 1.963], [-9.616, 1.11, 1.963], [-3.846, 4.442, 1.963], [-5.77, 1.11, 1.963], [-1.923, 1.11, 4.318], [-11.539, -2.221, 4.318], [0.0, 4.442, 4.318], [-7.693, 4.442, 4.318], [-9.616, 1.11, 4.318], [-3.846, 4.442, 4.318], [-5.77, 1.11, 4.318], [0.0, 2.221, 5.104], [-9.616, -1.11, 5.104], [-11.539, 2.221, 5.104], [-5.77, -1.11, 5.104], [-7.693, 2.221, 5.104], [-1.923, 5.552, 5.104], [-3.846, 2.221, 5.104], [-3.909, 2.332, 7.428], [-7.729, 2.262, 7.431], [-13.403, -1.179, 7.444], [-11.484, 2.208, 7.467], [-1.802, 5.555, 7.487], [-9.71, -1.101, 7.512], [-5.767, -1.005, 7.518], [-1.866, 3.235, 8.181], [-3.673, 0.135, 8.19], [-7.831, 0.063, 8.304], [-9.579, 3.322, 8.385], [-5.894, 3.407, 8.31], [-13.338, 3.298, 8.365], [-11.659, 0.056, 8.393], [-3.875, 4.539, 9.569], [-5.696, 1.015, 9.889], [-2.205, 2.592, 10.397], [-10.516, -1.446, 10.543], [-8.423, 0.434, 10.578], [-8.5, 3.314, 10.589], [-12.714, 2.961, 10.663], [-3.018, 0.286, 10.718], [-12.458, 0.484, 10.816], [-6.034, 3.672, 10.96], [-1.361, 4.901, 11.9], [-0.491, 1.642, 12.11], [-10.429, 1.885, 11.978], [-7.885, -1.469, 12.459], [-4.048, 2.32, 12.345], [-4.646, -1.038, 12.42], [-7.242, 1.835, 12.556], [-12.463, 0.39, 13.708], [-2.468, 0.227, 13.962], [-12.365, 3.341, 13.822], [-5.883, 3.735, 14.271], [-9.248, 0.397, 14.236], [-9.319, 3.422, 14.229], [-2.566, 3.737, 14.254], [-5.977, 0.237, 14.461], [-7.645, -1.414, 15.944], [-11.003, -1.403, 15.657], [-0.754, 1.948, 15.587], [-4.185, 1.949, 15.847], [-7.655, 1.965, 16.006], [-11.009, 1.888, 15.934], [-0.682, 5.275, 15.65], [-4.121, 5.318, 15.939], [-5.871, 3.587, 17.613], [-9.419, 3.681, 17.571], [-12.642, -2.954, 17.551], [-2.312, 0.351, 17.442], [-5.939, 0.296, 17.636], [-9.364, 0.184, 17.588], [-12.648, 0.153, 17.594], [-2.338, 3.55, 17.435], [-7.636, -1.415, 19.335], [-10.972, -1.407, 19.435], [-0.826, 1.939, 19.384], [-4.101, 1.924, 19.252], [-7.621, 1.938, 19.385], [-10.956, 1.953, 19.343], [-0.812, 5.275, 19.274], [-4.137, 5.277, 19.21], [-5.716, 3.608, 20.985], [-9.412, 3.487, 21.261], [-12.65, -3.186, 21.203], [-2.542, 0.128, 21.082], [-5.754, 0.242, 20.913], [-9.385, 0.348, 21.202], [-12.586, 0.396, 21.081], [-2.628, 3.721, 21.021], [-7.48, -1.43, 22.553], [-11.092, -1.336, 22.876], [-1.0, 2.007, 22.617], [-4.234, 1.877, 22.807], [-7.44, 1.858, 22.754], [-11.034, 1.924, 23.118], [-0.878, 5.155, 22.899], [-4.142, 5.249, 22.944]]}}], "notes_on_the_results": {"notes": ["at electron barriers under 0.11 eV the Fermi level is inside r²SCAN's own conduction band, whose electrons may hold the barrier up", "in 3 of its 4 cells the two crystals have mixed, so the interface isn't abrupt: the barrier there is that of the mixed layer found, and not of the contact's own crystal and face, and the interface energy includes the heat of that reaction, as far as this thin cell and short search let it go", "the search could add or remove atoms at the chemical potentials given, as if from a reservoir, and the interface energy includes what that gained; had the two crystals been their only source, with pure elements left over, the same cells would give 0.02 J/m², or less if those elements reacted in turn"]}, "run_times": ["structure search with the learned potential PET-MAD, 5 runs (91 to 174 atoms): 417 to 580 s each on 16 vCPUs (AMD EPYC, Intel Xeon).", "r²SCAN relaxation in our DFT code, 4 runs (91 to 174 atoms): 87 to 194 s each on 16 vCPUs (AMD EPYC, Intel Xeon).", "r²SCAN single point in our DFT code (91 atoms): 229 s on 16 vCPUs (AMD EPYC).", "r²SCAN single point in our DFT code, 3 runs (128 to 174 atoms): 91 to 174 s each on 16 vCPUs (AMD EPYC)."]}